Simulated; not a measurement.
{"formula": "Hf3Fe4As4", "space_group": "Pm", "property": "magnetic ground state among collinear orders", "method": {"name": "r²SCAN", "program": "dft", "known_error": "On metals of V to Ni other than oxides and halides in our tests, it told rightly whether a magnet has a net moment or is an antiferromagnet in 82 of 96, made strong magnets' net moments 14% too large on average, and gave moments to 13 of 22 that have no magnetic order. Its competing phases and elements may have used any of our builds. Put on one zero, their energies agreed within 0.13 meV per atom in nine of ten, but about one magnetic run in fifty ended in another state."}, "notes": ["The moments are spins alone, and a site's is that within a sphere whose radius is about 0.4 of its atom's shortest bond.", "A label such as Hf1 counts that element's sites, in the structure's order.", "The values with spin–orbit coupling rest on a further run, with no atom moved and the spins started along c. All the others leave it out.", "r²SCAN puts the magnetic metals Cr, Fe and Co too low in energy beside many of their compounds, so one that has been made can seem unstable, most of all where that element is among its competing phases.", "Plain r²SCAN's moments in the antiferromagnetic metals that we tested were about right where the measured ones are large, but 1 to 2 μB too high where those are about 2 μB or less. Plain r²SCAN also gives moments, small or large, to many metals that have no magnetic order."], "caution": "Some of these results are doubtful; see the notes after them.", "values": {"magnetic_order": "antiferromagnetic", "kind_of_order_is_decided_in_this_method": true, "net_moment_μB_per_formula_unit": 0.0, "site_moments_μB": {"Hf1": [0.11, -0.11], "Hf2": [0.13, -0.13], "Fe1": [2.54, -2.54], "Fe2": [2.52, -2.52], "Fe3": [2.57, -2.57], "Fe4": [2.54, -2.54]}, "with_spin_orbit": {"sizes_of_spin_moments_μB": {"Fe": 2.54}}, "without_it_on_the_same_k_points": {"sizes_of_spin_moments_μB": {"Fe": 2.54}}, "list_of_orders": [{"order": "the ground state's order (spins opposed in none of the Fe1–Fe4 pairs at 2.46 Å, all of the Fe1–Fe2 pairs at 4.34 Å, none of the Fe3–Fe4 pairs at 4.41 Å and none at 4.48 Å)", "energy_meV_per_magnetic_atom": -23}, {"order": "spins opposed in none of the Fe1–Fe4 pairs at 2.46 Å, all of the Fe1–Fe2 pairs at 4.34 Å, all of the Fe3–Fe4 pairs at 4.41 Å and all at 4.48 Å", "energy_meV_per_magnetic_atom": -13.3}, {"order": "parallel spins", "energy_meV_per_magnetic_atom": 0}, {"order": "spins opposed in all of the Fe1–Fe4 pairs at 2.46 Å, none of the Fe1–Fe2 pairs at 4.34 Å, all of the Fe3–Fe4 pairs at 4.41 Å and none at 4.48 Å", "energy_meV_per_magnetic_atom": 158}]}, "structure": {"cell": {"a": 6.488, "b": 3.683, "c": 7.586, "beta": 89.62}, "sites": [["Hf", "1a", 0, 0, 0], ["Hf", "1a", 0.4916, 0, 0.8425], ["Hf", "1b", 0.5882, 0.5, 0.4961], ["Fe", "1a", 0.4415, 0, 0.229], ["Fe", "1a", 0.9173, 0, 0.6184], ["Fe", "1b", 0.1797, 0.5, 0.7218], ["Fe", "1b", 0.6716, 0.5, 0.1248], ["As", "1a", 0.2787, 0, 0.5209], ["As", "1a", 0.8203, 0, 0.3094], ["As", "1b", 0.2921, 0.5, 0.0542], ["As", "1b", 0.7972, 0.5, 0.81]], "relaxed_in": "r²SCAN", "starting_structure": "a calculated one from the Open Quantum Materials Database"}, "ground_state": {"method": "r²SCAN", "program": "dft", "energy_above_hull_meV_per_atom": 73}, "notes_on_the_results": {"notes": ["By their coarse meshes of k-points, the list's energies can be several meV off.", "Spins are parallel out to 3.68 Å, and opposed in all of the Fe1–Fe2 pairs at 4.29 Å and in none of the Fe3–Fe4 pairs at 4.43 Å.", "This is the lowest state found from 37 collinear starts. The list's distances and energies, per Fe, are from rougher runs with fewer k-points, on the structure relaxed from parallel spins. With the two compared states relaxed and with the full k-points, this state lies 28 meV per Fe below parallel spins. The list leaves out further states, from +5.7 up."]}}